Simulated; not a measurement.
{"formula": "TaBO4", "space_group": "I4_1/amd", "property": "vacancy", "of": {"defect": "B vacancy", "charge": 0}, "method": {"name": "r²SCAN supercell, relaxed in a fixed cell", "program": "dft", "known_error": "In 25 pure metals the vacancy's energy was 0.3 eV from the measured one on average and up to 1.1 eV off, and five vacancies other than O's in compounds with a gap were 0.2 to 1.1 eV too low; no alloy or metallic compound was checked, and of magnetic compounds only two oxides, whose O vacancies were 0.3 and 0.9 eV too high."}, "notes": ["It is in a supercell of 96 atoms that repeats every 10.4 Å.", "In the compound the chemical potential of B is at most its element's, and wherever it is lower, the vacancy costs less by as much.", "Only the neutral defect was calculated, though in a crystal with a gap a charged one may cost less.", "The values leave out spin–orbit coupling.", "The remaining notes are on the crystal's structure and ground state.", "In a wide-gap oxide of Ti, V, Nb, Ta, Mo or W, the gap in r²SCAN is typically 0 to 15% below the measured edge of absorption, by our tests."], "caution": "Some of these results are doubtful; see the notes after them.", "values": {"formation_energy_with_its_atom_put_in_its_element_eV": 11.34, "the_same_with_no_atom_moved_eV": 12.29, "element_as": "α-rhombohedral B (space group R-3m)", "change_of_net_moment_muB": 1.0}, "structure": {"origin_choice": 2, "cell": {"a": 6.223, "c": 5.481}, "sites": [["Ta", "4a", 0, 0.75, 0.125], ["B", "4b", 0, 0.25, 0.375], ["O", "16h", 0, 0.0715, 0.1997]], "relaxed_in": "r²SCAN", "starting_structure": "a measured one from the Crystallography Open Database"}, "ground_state": {"method": "r²SCAN", "program": "dft", "energy_above_hull_meV_per_atom": 0, "magnetic_order": "none"}, "notes_on_the_results": {"notes": ["Relaxing moves the nearest atoms: 4 O by between 0.34 Å inwards and 0.17 Å outwards. The only distance that shortens by 0.4 Å or more, to under 3.6 Å, is O–O, from 2.22 to 1.31 Å.", "The crystal's gap in r²SCAN is 4.04 eV, and the vacancy leaves 1.0 empty states in it, about 1.2 eV above the valence band. Further empty levels lie down to about 0.3 eV under the conduction band.", "Many real oxides, nitrides and halides trap a hole on one or two anions beside a cation's vacancy, and a functional without exact exchange tends to spread it. So such a vacancy's empty levels may lie much deeper in the gap, and nothing here shows that it is a shallow acceptor.", "A learned potential (PET-OMat) gave DFT its first guess. It also pushed the atoms around this vacancy to look for other minima, and the lowest that it reached in that way led DFT to a higher form. Three further starting structures for DFT had a new bond between two of the vacancy's anions, or one anion moved into the empty site. One of the first kind gave the lowest form. Also relaxed: the same site from a pushed guess, 0.08 eV higher (its largest move is O's 0.67 Å, its shortest new contact is O–O at 1.31 Å and its highest filled level lies about 0.6 eV above the valence band); the same site from its first guess, 0.57 eV higher (its largest move is O's 0.12 Å)."]}, "run_times": {"this_property": ["The learned potential PET-OMat, relaxations of a supercell with a vacancy (95 atoms, 1 defect position): 49 s on 16 vCPUs (Intel Xeon).", "r²SCAN relaxation in a fixed cell, 11 runs (2×2×2 k-mesh): from 16 s (95 atoms, 6 steps) to 75 s (95 atoms, spin-polarised, 8 steps) on 16 vCPUs (AMD EPYC), summing to 7.2 min.", "r²SCAN single point, 15 runs (95 atoms, spin-polarised): from 19 s to 73 s (both of those: 2×2×2 k-mesh) on 16 vCPUs (AMD EPYC), summing to 8.7 min.", "r²SCAN single point (12 atoms, 6×6×6 k-mesh): 6 s on 4 vCPUs (AMD EPYC).", "Together these used 4.5 vCPU-hours.", "Its runs, timed or not, include those on the perfect crystal, but not any shared ones behind its element's energy."]}}